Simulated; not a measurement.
{"formula": "Sr2AgIn4Ga3", "space_group": "P-4m2", "property": "electric field gradients and quadrupole couplings", "method": {"name": "r²SCAN", "program": "dft", "known_error": "In our tests on 74 crystals, 83 quadrupole couplings of various elements lay typically 10% from the measured ones, and within 25% four times in five, though small ones can be far off."}, "notes": ["The gradients are for atoms at rest. Vzz is the tensor's principal value of largest size. A coupling is the size of eQVzz/h, for the isotope's tabulated quadrupole moment Q (Stone, IAEA, INDC(NDS)-0833, 2021). A site's number counts its element's sites in the structure's order.", "Spin–orbit coupling is left out, which can move the gradients at and beside In. In our tests it moved some heavy elements' by next to nothing, and Bi's in Bi₂Se₃ by over half."], "caution": "Some of these results are doubtful; see the notes after them.", "structure": {"cell": {"a": 4.619, "c": 11.649}, "sites": [["Sr", "2g", 0, 0.5, 0.2471], ["Ag", "1a", 0, 0, 0], ["In", "1c", 0.5, 0.5, 0.5], ["In", "1d", 0, 0, 0.5], ["In", "2g", 0, 0.5, 0.8684], ["Ga", "1b", 0.5, 0.5, 0], ["Ga", "2g", 0, 0.5, 0.6399]], "relaxed_in": "r²SCAN", "starting_structure": "a calculated one from the Alexandria database"}, "values": {"sites": {"Sr": {"Vzz_1e21_V_per_m2": -1.96, "asymmetry": 0.78, "isotope": "87Sr", "quadrupole_coupling_size_MHz": 14.4, "highest_NQR_line_MHz": 2.28}, "Ag": {"Vzz_1e21_V_per_m2": -5.4, "asymmetry": 0.0}, "In1": {"Vzz_1e21_V_per_m2": -8.52, "asymmetry": 0.0, "isotope": "115In", "quadrupole_coupling_size_MHz": 159, "highest_NQR_line_MHz": 26.5}, "In2": {"Vzz_1e21_V_per_m2": -8.96, "asymmetry": 0.0, "isotope": "115In", "quadrupole_coupling_size_MHz": 167, "highest_NQR_line_MHz": 27.9}, "In3": {"Vzz_1e21_V_per_m2": 1.74, "asymmetry": 0.32, "isotope": "115In", "quadrupole_coupling_size_MHz": 32.6, "highest_NQR_line_MHz": 5.38}, "Ga1": {"Vzz_1e21_V_per_m2": -4.63, "asymmetry": 0.0, "Vzz_axis": "along c", "isotope": "69Ga", "quadrupole_coupling_size_MHz": 19.1, "highest_NQR_line_MHz": 9.56}, "Ga2": {"Vzz_1e21_V_per_m2": -2.2, "asymmetry": 0.26, "Vzz_axis": "along c (towards a neighbouring In)", "isotope": "69Ga", "quadrupole_coupling_size_MHz": 9.09, "highest_NQR_line_MHz": 4.6}}}, "ground_state": {"method": "r²SCAN", "program": "dft", "energy_above_hull_meV_per_atom": 34, "magnetic_order": "none"}, "notes_on_the_results": {"notes": ["By Löwdin's projections, Ga1's p orbital along the axis of Vzz holds 0.81 electrons, and the two across it 0.72 each on average; Ga2's p orbital along the axis of Vzz holds 0.77 electrons, and the two across it 0.76 each on average. These counts move charge from anions to cations, so they compare only between sites with like neighbours, and to about 0.03 electron. In our tests an imbalance of under 0.2 electron followed the gradient poorly.", "At Sr, Ag, In1, In2 and In3, a coarser mesh of k-points may change the gradient by up to a quarter, or by 0.04 × 10²¹ V/m² where it is small."]}, "run_times": {"this_property": ["r²SCAN single point with electric field gradients, 2 runs (10 atoms): 16 s (768 k-points) and 34 s (1,620 k-points) on 16 vCPUs (AMD EPYC).", "r²SCAN single point (10 atoms, 384 k-points): 48 s on 4 vCPUs (AMD EPYC).", "Together these used 17 vCPU-minutes."]}}